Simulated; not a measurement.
{"formula": "La2Hf2O7", "space_group": "Fd-3m", "property": "spin–orbit splittings at the band edges", "method": {"name": "r²SCAN with spin–orbit coupling", "program": "dft", "known_error": "In our tests on 11 semiconductors with no atom heavier than tellurium, r²SCAN's split-off energies were typically 5% under the measured ones (in Carrier and Wei, arXiv:cond-mat/0403409), while its gaps are usually too narrow, and its spin splittings have had only one test against measurement (Sakano et al., arXiv:1205.3005)."}, "notes": ["The bands, and so the gap, were made self-consistent with spin–orbit coupling, with no atom moved.", "The crystal has an inversion, which with time reversal keeps every level twofold, so no band's spins are split.", "Coordinates of k are in the reciprocal axes of the conventional cell.", "The remaining notes are on the crystal's structure and ground state.", "The gap in r²SCAN is typically 20 to 30% too narrow, by our tests."], "caution": "The crystal's structure or ground state is in some doubt; see the notes after the results.", "structure": {"origin_choice": 2, "cell": {"a": 10.774}, "sites": [["La", "16c", 0, 0, 0], ["Hf", "16d", 0.5, 0.5, 0.5], ["O", "8a", 0.125, 0.125, 0.125], ["O", "48f", 0.4201, 0.125, 0.125]], "relaxed_in": "r²SCAN", "starting_structure": "a calculated one from the Materials Project"}, "values": {"r²SCAN_gap_without_the_coupling_eV": 4.76, "r²SCAN_gap_with_the_coupling_eV": 4.7, "valence_top_at": "Γ", "conduction_bottom_at": "near k = (0.9, 0, 0)", "valence_split_off_energy_eV": 0.19, "valence_spin_splitting_meV": 0, "valence_spin_splitting_coefficient_α_eV_Å": 0, "conduction_spin_splitting_meV": 0, "conduction_spin_splitting_coefficient_α_eV_Å": 0}, "measured": ["Measured on La2Hf2O7 (Fd-3m): band gap 5.6 eV (film, photoconductivity)."], "ground_state": {"method": "r²SCAN", "program": "dft", "energy_above_hull_meV_per_atom": 0, "magnetic_order": "none"}, "notes_on_the_results": {"notes": ["Without the coupling, the valence edge at Γ is a threefold level. With it, the edge there is fourfold, counting spins, and a twofold level lies 187 meV lower, which is the split-off energy.", "Without the coupling, the conduction edge isn't a threefold level that lies clear of the other bands, so it gets no split-off energy.", "The remaining notes are on the crystal's structure and ground state.", "Learned potentials relaxed some other structures of this formula and put them higher, and DFT didn't calculate them, so one may still be lower."]}, "run_times": {"this_property": ["r²SCAN+SOC single point with band energies (22 atoms, 3×3×3 k-mesh, with a search for the band edges): 4.2 min on 16 vCPUs (Intel Xeon)."]}}